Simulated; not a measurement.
{"formula": "SrTcCl6", "space_group": "R-3", "property": "magnetocrystalline anisotropy and orbital moments", "method": {"name": "r²SCAN with spin–orbit coupling, in the projected form, by second variation", "program": "dft", "known_error": "On insulators with first-row d³ or high-spin d⁵ ions in our tests, it missed the measured anisotropy by up to 0.35 meV per magnetic atom. On eight of those in the DFT code, second variation missed by up to 0.13 meV, which was half of that crystal's measured value, and gave the wrong sign for one with a tiny anisotropy. r²SCAN has no unique form for spins that can tilt. On 60 random magnets with small cells, in the DFT code but with older PAW data and coarser k-meshes, the spin–orbit part in its multicollinear form, which we trust less, differed from the projected form's by a median of 21%, and had the other sign for 6. In the projected form, second variation came within 10% of self-consistent runs for 56 of the 58 of those that had both."}, "notes": ["With 4d and 5d ions we have set three insulators against measurements, whose sizes are uncertain by a factor of two or three. For SrRu₂O₆ and NaOsO₃ r²SCAN gave the measured easy axis, but a smaller size, by up to about five times, or fifteen with canting left out. For (NH₄)₂ReF₆, with rubidium standing in for its ammonium, it gave about twice the size that a powder's susceptibility suggests, and the other sign.", "The anisotropy is for 0 K, and includes the dipolar energy. We haven't tested the orbital moments against measurements.", "The remaining notes are on the crystal's structure and ground state.", "Without a U, the gap in r²SCAN+rVV10 of a compound with moments on an open d shell can be several times too narrow.", "r²SCAN+rVV10 can choose the wrong magnetic order, or give one to a crystal that really has none."], "structure": {"cell": {"a": 6.369, "c": 17.819}, "sites": [["Sr", "3a", 0, 0, 0], ["Tc", "3b", 0, 0, 0.5], ["Cl", "18f", 0.0105, 0.3861, 0.0909]], "relaxed_in": "r²SCAN+rVV10", "starting_structure": "a calculated one from the Alexandria database"}, "values": {"anisotropy_constant_MJ_per_m3": -0.086, "anisotropy_energy_meV_per_magnetic_atom": -0.11, "easy_plane_at_right_angles_to": "[−0.15 −0.25 1]", "direction_is_clear_of_the_known_error": false, "orbital_moments_μB": {"spins along [−0.15 −0.25 1]": {"Tc": -0.023, "Cl": 0.004}, "spins along [−0.36 1 0.02]": {"Tc": -0.022, "Cl": 0.004}}}, "ground_state": {"method": "r²SCAN+rVV10", "program": "dft", "energy_above_hull_meV_per_atom": 25, "magnetic_order": "antiferromagnetic"}, "notes_on_the_results": {"notes": ["In the calculated order, spins are opposed in 2/3 of the Tc–Tc pairs at 6.37 Å and in 2/3 at 6.99 Å. The real crystal's pattern can be another.", "Spin–orbit coupling is added to the collinear state by second variation. In r²SCAN the spin moments within atomic spheres are Tc ±2.05, Cl ±0.05 μB. Without spin–orbit coupling, and on a rough k-mesh, the gap is about 2.0 eV.", "The spins come out lying in the plane at right angles to [−0.15 −0.25 1]. Along [−0.15 −0.25 1] they cost 0.111 meV per magnetic atom more, so K = −0.086 MJ/m³. In our tests on insulators semilocal functionals have missed by as much as this K, so which direction is easiest is in some doubt. The order has less symmetry than the crystal, and this is for the domain whose spins are reversed by the shortest step along [110] and kept by that along b.", "In meV per magnetic atom, the energy along [−0.36 1 0.02] less that along [−0.15 −0.25 1] is made of −0.109 from spin–orbit coupling in second variation and −0.003 from the dipolar fields between the atoms (without a sample's shape). Half the change in each element's spin–orbit energy is Sr −0.002, Tc −0.091, Cl −0.020. That splits what two elements cause together equally between them, and would add up to the first part if second order were exact.", "Orbital moments are means over a site's atoms, projected on orthogonalised (Löwdin) atomic orbitals, in second variation, and positive where parallel to the atom's spin.", "The dipolar part is summed over the spin density of the run without spin–orbit coupling. It leaves out each atom's field on itself, taking an atom to be all the points that lie nearest to it.", "In its projected form, r²SCAN sees the spin density only along the direction that is being tested, so a tilt of the spins away from that direction has no exchange field.", "The finest k-mesh has 192 points, with a smearing of 0.05 eV. The directions are compared by their free energies at that smearing. The PAW data and the cutoff, of 528 eV, are the defaults of the DFT code."]}, "run_times": {"this_property": ["r²SCAN single point (16 atoms, 24 k-points, spin-polarised): 22 s on 4 vCPUs (Intel Xeon).", "NumPy and SciPy, dipolar sum over the spin density: 13 s on 4 vCPUs (Intel Xeon).", "r²SCAN single point with force-theorem magnetic anisotropy, continued from the converged state, 2 runs (16 atoms, 24 k-points, spin-polarised): 57 s and 2.7 min (192-point k-mesh for the non-self-consistent bands) on 4 vCPUs (Intel Xeon).", "Together these used 17 vCPU-minutes."]}}